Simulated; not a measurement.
{"formula": "SnGe2S6", "space_group": "C2/c", "property": "refractive index and optical absorption", "method": {"name": "r²SCAN+rVV10 by independent particles, moved to HSE06's gap, without excitons, local fields, phonons or spin–orbit coupling", "program": "dft", "known_error": "In our tests on 54 crystals with direct gaps over 1.2 eV, it missed the refractive index measured below the gap by 3% on average, while Abbe numbers were about a quarter too high, and absorption near the edge was often only half the measured."}, "notes": ["The onsets share the error of HSE06's gap. In our tests on 150 semiconductors to which it gave 1 to 4 eV, HSE06 missed the measured gap by 0.3 eV on average, and was up to about 1 eV too narrow in ionic ones.", "The remaining notes are on the crystal's structure and ground state.", "The gap in r²SCAN+rVV10 is typically 20 to 30% too narrow, by our tests."], "structure": {"cell": {"a": 12.856, "b": 12.765, "c": 5.925, "beta": 115.66}, "sites": [["Sn", "4e", 0, 0.1976, 0.25], ["Ge", "8f", 0.2077, 0.4192, 0.3246], ["S", "8f", 0.1086, 0.0833, 0.6035], ["S", "8f", 0.1258, 0.2783, 0.0956], ["S", "8f", 0.1459, 0.4288, 0.6191]], "relaxed_in": "r²SCAN+rVV10", "starting_structure": "a calculated one from the Alexandria database"}, "values": {"refractive_index_at_long_wavelengths": 2.44, "electronic_permittivity": 5.94, "refractive_index_at_589_nm": 2.6, "refractive_index_at_589_nm_by_polarisation": {"nearly perpendicular to the ab plane": 2.53, "along b": 2.58, "at 10° from a": 2.67}, "birefringence_at_long_wavelengths": 0.131, "birefringence_at_589_nm": 0.137, "abbe_number": 11, "onset_of_direct_absorption_at_1_per_μm_eV": 2.92, "onset_above_band_gap_eV": 0.1, "onset_of_direct_absorption_at_10_per_μm_eV": 3.24, "direct_absorption_at_589_nm_per_μm": 0, "efficiency_of_an_ideal_solar_cell_0.5_μm_thick_by_direct_absorption_percent": 5.4}, "ground_state": {"method": "r²SCAN+rVV10", "program": "dft", "energy_above_hull_meV_per_atom": 66, "magnetic_order": "none"}, "notes_on_the_results": {"notes": ["Every transition is moved up by 0.65 eV, which makes the least direct gap 2.87 eV, as in HSE06. The band gap in HSE06 is 2.81 eV, and without phonons nothing is absorbed between the two.", "The transition across r²SCAN+rVV10's least direct gap, at Γ, is allowed: its Kane energy 2|p|²/m is 1.43 eV, as a mean over polarisations. Another strong transition lies only 0.05 eV higher, and isn't counted.", "Some polarisation reaches 1 per μm at 2.88 eV, and at 3.16 eV all of them do, a spread of 0.28 eV. The first polarisation lies at 55° from c and the last at 28° from c, 83° apart.", "Up to 10 eV, the mean ε₂, smoothed by 0.1 eV, has a peak of 8.8 at 6.7 eV.", "Sunlight (AM1.5G) offers 3.0 mA/cm² above the band gap of 2.81 eV, of which a film 500 nm thick on a mirror, with no reflection at its front, absorbs 2.4 by direct transitions. With only the radiative loss of a perfect absorber with that gap, a film's efficiency would be 5.4%."]}, "run_times": {"this_property": ["HSE06 single point with band energies (18 atoms, 24 k-points, bands at 1 k-point): 18 s on 16 vCPUs (AMD EPYC).", "r²SCAN+rVV10 single point with independent-particle optics (18 atoms, 45 k-points, 159 bands, k·p interpolation between the k-points): 26 s on 16 vCPUs (AMD EPYC).", "r²SCAN+rVV10 single point with independent-particle optics (18 atoms, 45 k-points, 1 k-point for the optics, 32 empty bands): 16 s on 16 vCPUs (AMD EPYC).", "Together these used 16 vCPU-minutes."]}}